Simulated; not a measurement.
{"formula": "Ni4AlSi3", "space_group": "R3", "property": "Bader charges", "method": {"name": "r²SCAN, with Bader's analysis of the density", "program": "our DFT code", "known_error": "In our tests on over 100 crystals, our DFT code's and VASP's mean charges of an element differed by 0.01 e in the median, and by about 0.3 e at most, in perchlorates, where our DFT code's match a calculation with all the electrons."}, "notes": ["Sites are numbered by element in the order of the structure's list, and are given only where an element's atoms differ by 0.05 e or more.", "A Bader charge is not an oxidation state: in a salt it's usually smaller, and in an alloy it also counts how the atoms share the space.", "Our own script averages the atoms' charges, and gives any maximum of the density on a bond between two like atoms of a non-metal or metalloid to those atoms.", "Electrons between the atoms, as in an electride, count as an atom's unless the density has a maximum there."], "values": {"mean_charges_e": {"Ni": -0.68, "Al": 2.11, "Si": 0.21}, "charges_of_unlike_sites_e": {"Ni1": -0.51, "Ni2": -0.74}, "mean_basin_volumes_Å3": {"Ni": 12.4, "Al": 4.7, "Si": 11.9}}, "structure": {"cell": {"a": 6.287, "c": 7.885}, "sites": [["Ni", "3a", 0, 0, 0], ["Ni", "9b", 0.0249, 0.2612, 0.4574], ["Al", "3a", 0, 0, 0.6924], ["Si", "9b", 0.0982, 0.7041, 0.8954]], "relaxed_in": "r²SCAN", "starting_structure": "a calculated one, made by putting other elements into a structure from the Materials Project or the Crystallography Open Database and relaxing it with the learned potential PET-OMat"}, "ground_state": {"method": "r²SCAN", "program": "our DFT code", "energy_above_hull_meV_per_atom": 39, "magnetic_order": "none"}, "run_times": {"this_property": ["Our DFT code, r²SCAN single point with Bader charges (8 atoms, 1,024 k-points): 63 s on 4 vCPUs (AMD EPYC)."]}}